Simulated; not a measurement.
{"material": "amorphous SiO₂/largely crystalline HfO₂ with an oxide layer of 75% Sn and 25% Mg", "family": "dipole layers between amorphous silica and largely crystalline hafnia", "design": {"dopant": "Sn", "codopant": "Mg", "share": 25}, "added_cations_1e14_per_cm2": {"Mg": 1.81, "Sn": 5.44}, "method": "Learned potentials made this structure. NEP89 quenched the two films, and PET-MAD relaxed them, and then, with every mass set to 25 u, melted the middle of the stack at 5000 K, held it at 3200 K for 4.5 ps, cooled it to 1400 K in 9 ps and then to 100 K, and relaxed it. r²SCAN at 500 eV (PAW, Γ point, dipole correction) then relaxed it for up to 12 steps, towards 0.12 eV/Å. Atoms tagged 0 stayed where the potentials put them, and those tagged 2 moved as one body. The undoped stacks' and crystalline oxides' values were calculated beforehand in the DFT code, with the same PAW files. A threshold shift is the vacuum step of a blank, which is the same stack with a layer of HfO₂, less this stack's.", "check_against_measurements": "This method missed its check: for six elements, differences between mean shifts were 0.32 V off, where 0.25 was allowed and predicting no change gives 0.44. That supports a large change's direction, and not its size. The other quantities are unchecked. No measured shift was compared for Sn.", "limits": "There is no silicon channel, gate metal or fixed charge, and the layer was put at the interface by hand. The potentials have no explicit long-range electrostatics. PET-MAD's energies favour large dipoles more than r²SCAN's do, so it probably exaggerates differences between layers. The slab's free faces can set its gap. The melt's height is fixed by an assumed volume for each oxide, which the added thickness mostly repeats.", "note": "This is one small glass. Its step scatters from glass to glass by 0.6 to 1.2 V, depending on the layer, so only the mean of many is a prediction. A state's shares are as the DFT code divides it among the atoms, and another division would give other shares.", "zero_of_the_shifts": "The blank only adds HfO₂ to HfO₂, which should shift nothing, yet its vacuum step lies 0.26 ± 0.05 V from that of the stack with no layer, for an unknown cause. So the zero of these shifts is unsure by about that much, and those from the blank were mostly more negative than the measured ones. This layer's mean shift is negative from the blank and positive from the stack with no layer, so the calculation doesn't show which way it moves a threshold.", "threshold_shift_of_all_cells_V": {"mean": -0.098, "standard_error": 0.077, "cells": 116, "mean_from_the_stack_with_no_layer": 0.179}, "r2SCAN": {"vacuum_step_hafnia_less_silica_eV": -1.02, "slab_gap_eV": 3.15, "highest_filled_state_shares": {"O": 0.95, "Si": 0.0, "Hf": 0.05, "Mg": 0.0, "Sn": 0.0}, "lowest_empty_state_shares": {"O": 0.58, "Si": 0.04, "Hf": 0.02, "Mg": 0.01, "Sn": 0.35}, "threshold_shift_V": 0.286, "largest_force_left_eV_per_angstrom": 0.28, "dopants": {"Mg": {"effective_coordination_number": 4.01, "oxygen_bond_angstrom": 1.996, "share_of_its_oxygens_on_Si": 0.86, "share_of_its_oxygens_on_Hf": 0.0}, "Sn": {"effective_coordination_number": 4.7, "oxygen_bond_angstrom": 2.015, "share_of_its_oxygens_on_Si": 0.46, "share_of_its_oxygens_on_Hf": 0.5}}, "Si_O_Si_bridges": 40, "oxygens_on_one_Si": 16, "O_O_bonds": 0}, "structure_from_the_learned_potentials": {"cell_angstrom": [10.5, 10.5, 29.0], "elements": "O O Si O O O O O O O Si O O O Si Si O O Si Si O O Si Si O O Si O Si Si O Si Si Si Si Si O Si Si O Si O Si O O O O O Si O O O O O O Si O O O O O O O Si O O Si O O O O O O Hf Hf Hf O O O Hf O O O O O Hf O O O Hf Hf Hf O O O Hf O O O O O Hf O O O O O O O Hf O O O O Hf O Hf O O Hf Hf O O O Hf O O O O O Hf O Hf Hf Hf Hf O Hf O O O Hf O Hf Mg Sn O O Sn O O Sn O O Mg O O Sn O O Sn O Sn O O O", "tags": "1010001011010010111101101000001110001111111110101111000010000010000101112211222121112211111212222121121221212212111112122111222222211112111222211111111111111111111111", "positions_angstrom": [[8.16, 9.274, 14.463], [10.096, 2.97, 6.101], [1.907, 0.46, 11.23], [10.276, 7.886, 8.225], [8.275, 9.634, 7.581], [0.673, 5.413, 7.343], [8.332, 5.116, 10.335], [6.567, 9.819, 5.436], [1.123, 6.221, 9.756], [0.508, 1.279, 11.441], [7.968, 6.648, 6.45], [4.014, 1.831, 13.743], [10.433, 0.871, 7.646], [6.603, 4.826, 8.442], [5.503, 1.179, 13.864], [10.237, 1.318, 6.091], [1.14, 7.237, 17.676], [9.008, 2.118, 12.888], [7.8, 1.599, 11.925], [2.181, 5.537, 10.824], [8.426, 7.992, 5.594], [3.129, 1.497, 10.861], [5.826, 5.25, 13.227], [3.906, 7.888, 8.0], [3.542, 6.402, 10.944], [9.047, 0.356, 5.467], [1.273, 0.52, 8.477], [5.052, 3.951, 6.621], [8.095, 9.594, 5.968], [8.754, 8.41, 8.533], [6.444, 4.302, 14.437], [4.711, 7.499, 10.704], [3.022, 2.59, 9.659], [2.573, 0.771, 5.937], [4.541, 2.48, 7.072], [5.128, 10.182, 6.102], [2.295, 10.265, 12.625], [10.499, 2.492, 12.344], [8.878, 9.151, 11.53], [5.141, 8.196, 12.053], [6.698, 5.367, 10.08], [6.368, 1.828, 12.595], [1.504, 7.136, 16.116], [2.709, 4.077, 10.255], [1.919, 3.983, 20.189], [2.347, 10.496, 7.373], [6.605, 6.605, 13.851], [4.578, 6.407, 7.852], [9.056, 3.621, 10.028], [10.194, 3.699, 11.204], [6.076, 6.828, 10.06], [8.034, 2.418, 10.479], [7.896, 7.128, 8.019], [5.435, 1.147, 6.783], [3.135, 2.264, 6.276], [9.962, 4.317, 7.064], [7.937, 10.471, 11.774], [4.354, 2.448, 8.678], [2.32, 7.533, 7.762], [6.473, 6.124, 6.093], [8.878, 5.3, 6.34], [1.109, 0.936, 5.256], [4.161, 8.453, 9.501], [0.96, 6.769, 8.237], [9.624, 3.639, 8.51], [4.681, 8.892, 6.987], [5.628, 5.337, 7.244], [1.723, 2.073, 8.836], [3.78, 10.468, 5.178], [8.912, 9.04, 9.954], [1.653, 5.662, 15.321], [1.465, 10.146, 9.838], [5.748, 5.68, 21.812], [7.003, 2.178, 23.393], [6.163, 3.139, 16.485], [5.992, 2.149, 19.732], [8.471, 5.682, 21.998], [5.749, 2.178, 21.811], [5.711, 0.429, 23.768], [3.272, 7.661, 18.578], [5.709, 7.435, 23.768], [9.853, 9.333, 18.105], [9.728, 2.162, 18.282], [9.449, 5.382, 13.711], [0.456, 3.93, 23.76], [9.587, 7.43, 22.286], [1.885, 7.28, 20.014], [9.781, 7.466, 20.056], [7.162, 3.887, 20.022], [3.562, 0.44, 17.958], [0.657, 2.368, 19.755], [7.005, 9.177, 23.393], [7.388, 9.41, 18.115], [3.223, 2.181, 22.008], [5.752, 9.175, 21.81], [9.586, 3.93, 22.285], [0.457, 0.43, 23.76], [6.155, 1.639, 15.267], [8.473, 9.179, 22.0], [4.038, 5.755, 18.445], [0.678, 8.059, 15.13], [4.335, 7.433, 22.298], [9.394, 5.673, 18.292], [8.153, 7.428, 23.816], [2.898, 3.93, 23.82], [7.006, 7.249, 19.368], [5.71, 3.932, 23.768], [4.595, 3.825, 20.132], [8.15, 3.93, 23.812], [1.748, 9.179, 23.393], [9.863, 3.961, 20.112], [0.456, 7.43, 23.76], [4.624, 7.547, 20.163], [10.173, 0.412, 20.149], [5.799, 5.575, 19.599], [4.168, 3.956, 16.383], [8.457, 3.903, 18.428], [0.499, 5.674, 21.804], [4.668, 9.148, 18.094], [1.749, 5.678, 23.392], [7.005, 5.68, 23.393], [8.189, 7.022, 16.295], [4.656, 0.444, 20.046], [0.465, 0.562, 14.78], [9.586, 0.431, 22.287], [3.221, 9.183, 22.007], [2.897, 0.431, 23.822], [3.222, 5.682, 22.006], [0.496, 2.178, 21.806], [8.152, 0.429, 23.815], [4.337, 0.431, 22.299], [7.242, 0.493, 20.075], [8.586, 7.613, 18.137], [0.606, 8.993, 19.703], [5.996, 9.208, 19.642], [4.338, 3.932, 22.296], [2.259, 9.574, 18.756], [3.185, 3.796, 18.536], [5.508, 10.069, 13.827], [0.498, 9.175, 21.805], [8.469, 2.179, 21.999], [1.75, 2.18, 23.392], [2.895, 7.43, 23.821], [0.662, 5.626, 19.488], [0.819, 4.802, 13.835], [8.092, 5.474, 15.119], [8.211, 3.855, 16.292], [4.758, 2.227, 18.01], [2.353, 0.934, 14.289], [1.084, 2.899, 13.461], [2.255, 1.866, 18.659], [8.624, 0.468, 18.57], [7.242, 2.083, 17.991], [6.491, 4.789, 17.847], [9.676, 5.97, 11.862], [10.288, 9.168, 12.296], [3.2, 7.349, 16.246], [6.657, 8.575, 13.298], [1.505, 4.627, 17.909], [8.131, 7.798, 12.025], [3.663, 5.54, 15.438], [6.149, 4.865, 11.644], [10.079, 9.43, 14.274], [4.234, 5.437, 13.558], [1.249, 5.623, 12.139], [3.041, 0.489, 16.094]]}, "structure_after_r2SCAN": {"cell_angstrom": [10.5, 10.5, 29.0], "elements": "O O Si O O O O O O O Si O O O Si Si O O Si Si O O Si Si O O Si O Si Si O Si Si Si Si Si O Si Si O Si O Si O O O O O Si O O O O O O Si O O O O O O O Si O O Si O O O O O O Hf Hf Hf O O O Hf O O O O O Hf O O O Hf Hf Hf O O O Hf O O O O O Hf O O O O O O O Hf O O O O Hf O Hf O O Hf Hf O O O Hf O O O O O Hf O Hf Hf Hf Hf O Hf O O O Hf O Hf Mg Sn O O Sn O O Sn O O Mg O O Sn O O Sn O Sn O O O", "tags": "1010001011010010111101101000001110001111111110101111000010000010000101112211222121112211111212222121121221212212111112122111222222211112111222211111111111111111111111", "positions_angstrom": [[8.044, 9.473, 14.412], [10.096, 2.97, 6.101], [1.838, 0.45, 11.199], [10.276, 7.886, 8.225], [8.275, 9.634, 7.581], [0.673, 5.413, 7.343], [8.376, 5.209, 10.264], [6.567, 9.819, 5.436], [1.099, 6.198, 9.77], [0.448, 1.289, 11.404], [7.968, 6.648, 6.45], [3.907, 1.898, 13.647], [10.433, 0.871, 7.646], [6.603, 4.826, 8.442], [5.386, 1.223, 13.653], [10.237, 1.318, 6.091], [1.039, 7.335, 17.309], [8.916, 2.212, 12.798], [7.71, 1.708, 11.818], [2.304, 5.49, 10.72], [8.426, 7.992, 5.594], [3.092, 1.454, 10.835], [5.86, 5.306, 13.216], [3.906, 7.888, 8.0], [3.662, 6.314, 10.685], [9.047, 0.356, 5.467], [1.273, 0.52, 8.477], [5.052, 3.951, 6.621], [8.095, 9.594, 5.968], [8.754, 8.41, 8.533], [6.72, 4.271, 14.188], [4.758, 7.5, 10.654], [3.027, 2.541, 9.634], [2.573, 0.771, 5.937], [4.541, 2.48, 7.072], [5.128, 10.182, 6.102], [2.22, 10.234, 12.574], [10.436, 2.516, 12.295], [8.738, 9.241, 11.512], [5.032, 8.001, 12.12], [6.735, 5.453, 10.058], [6.233, 1.901, 12.397], [1.664, 7.344, 15.819], [2.73, 4.032, 10.162], [2.421, 4.012, 19.585], [2.347, 10.496, 7.373], [6.655, 6.636, 13.927], [4.578, 6.407, 7.852], [9.024, 3.685, 9.995], [10.202, 3.727, 11.132], [6.159, 6.938, 9.993], [7.948, 2.544, 10.401], [7.896, 7.128, 8.019], [5.435, 1.147, 6.783], [3.135, 2.264, 6.276], [9.962, 4.317, 7.064], [7.897, 10.62, 11.596], [4.354, 2.448, 8.678], [2.32, 7.533, 7.762], [6.473, 6.124, 6.093], [8.878, 5.3, 6.34], [1.109, 0.936, 5.256], [4.178, 8.49, 9.489], [0.96, 6.769, 8.237], [9.624, 3.639, 8.51], [4.681, 8.892, 6.987], [5.628, 5.337, 7.244], [1.719, 2.065, 8.812], [3.78, 10.468, 5.178], [8.923, 8.974, 9.964], [1.733, 5.889, 15.043], [1.416, 10.128, 9.82], [6.412, 5.664, 21.364], [7.666, 2.162, 22.946], [6.612, 3.132, 16.043], [6.626, 2.097, 19.309], [9.135, 5.666, 21.551], [6.412, 2.163, 21.364], [6.374, 0.414, 23.32], [3.994, 7.683, 18.199], [6.373, 7.419, 23.32], [10.459, 9.464, 17.633], [10.349, 2.162, 17.786], [9.614, 5.49, 13.35], [1.12, 3.915, 23.312], [10.251, 7.415, 21.839], [2.489, 7.234, 19.443], [10.408, 7.449, 19.651], [7.769, 3.847, 19.537], [4.134, 0.416, 17.528], [1.21, 2.317, 19.314], [7.668, 9.161, 22.946], [8.024, 9.366, 17.666], [3.887, 2.166, 21.56], [6.415, 9.16, 21.362], [10.249, 3.915, 21.838], [1.12, 0.414, 23.313], [6.222, 1.563, 14.996], [9.136, 9.164, 21.552], [4.81, 5.83, 17.904], [1.021, 8.395, 14.832], [4.999, 7.418, 21.85], [9.93, 5.593, 17.875], [8.816, 7.413, 23.369], [3.561, 3.915, 23.372], [7.686, 7.23, 18.923], [6.373, 3.917, 23.321], [5.216, 3.857, 19.703], [8.814, 3.915, 23.364], [2.411, 9.164, 22.945], [10.45, 3.914, 19.657], [1.119, 7.415, 23.313], [5.312, 7.538, 19.734], [10.786, 0.408, 19.705], [6.492, 5.589, 19.135], [4.601, 3.85, 16.105], [9.034, 3.842, 17.924], [1.162, 5.659, 21.356], [5.323, 9.18, 17.642], [2.413, 5.662, 22.944], [7.668, 5.665, 22.945], [8.832, 7.106, 15.839], [5.295, 0.41, 19.639], [0.361, 0.641, 14.712], [10.25, 0.416, 21.84], [3.884, 9.167, 21.56], [3.56, 0.415, 23.375], [3.885, 5.666, 21.558], [1.159, 2.163, 21.358], [8.816, 0.413, 23.367], [5.0, 0.416, 21.851], [7.89, 0.478, 19.612], [9.301, 7.624, 17.674], [1.195, 8.997, 19.227], [6.671, 9.192, 19.193], [5.001, 3.917, 21.848], [2.903, 9.541, 18.395], [3.866, 3.726, 18.187], [5.322, 10.114, 13.57], [1.161, 9.16, 21.358], [9.132, 2.164, 21.551], [2.413, 2.164, 22.944], [3.559, 7.415, 23.373], [1.206, 5.657, 19.021], [0.925, 4.821, 13.717], [8.34, 5.534, 14.805], [8.729, 3.84, 15.798], [5.352, 2.175, 17.657], [2.27, 0.919, 14.192], [1.041, 2.898, 13.397], [2.861, 1.878, 18.264], [9.203, 0.49, 18.05], [7.819, 2.026, 17.503], [7.096, 4.76, 17.375], [10.083, 5.915, 11.529], [10.146, 9.19, 12.281], [3.338, 7.45, 16.117], [6.53, 8.611, 13.327], [2.459, 4.979, 17.352], [7.863, 7.993, 11.997], [3.645, 5.467, 15.606], [6.161, 4.992, 11.601], [9.984, 9.461, 14.241], [4.325, 5.402, 13.7], [1.492, 5.57, 12.074], [3.216, 0.348, 15.835]]}, "run_times": ["melt and quench of 2 cells with the learned potential PET-MAD, 64 runs (166 atoms): 2,126 to 6,181 s each on 4 vCPUs (AMD EPYC, Intel Xeon).", "r²SCAN relaxation, 127 runs (166 atoms): 137 to 1,280 s each on 16 vCPUs (AMD EPYC, Intel Xeon).", "HSE06 single point, 4 runs (166 atoms): 487 to 764 s each on 16 vCPUs (AMD EPYC, Intel Xeon)."]}